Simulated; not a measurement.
{"formula": "Ca7Co4Sn13", "space_group": "P4/m", "property": "Bader charges", "method": {"name": "r²SCAN, with Bader's analysis of the density", "program": "our DFT code", "known_error": "In our tests on over 100 crystals, our DFT code's and VASP's mean charges of an element differed by 0.01 e in the median, and by about 0.3 e at most, in perchlorates, where our DFT code's match a calculation with all the electrons."}, "notes": ["Sites are numbered by element in the order of the structure's list, and are given only where an element's atoms differ by 0.05 e or more.", "A Bader charge is not an oxidation state: in a salt it's usually smaller, and in an alloy it also counts how the atoms share the space.", "Our own script averages the atoms' charges, and gives any maximum of the density on a bond between two like atoms of a non-metal or metalloid to those atoms.", "Electrons between the atoms, as in an electride, count as an atom's unless the density has a maximum there.", "The values leave out spin–orbit coupling.", "The remaining notes are on the crystal's structure and ground state.", "r²SCAN puts the magnetic metals Cr, Fe and Co too low in energy beside many of their compounds, so one that has been made can seem unstable, most of all where that element is among its competing phases."], "caution": "The crystal's structure or ground state is in some doubt; see the notes after the results.", "structure": {"cell": {"a": 11.145, "c": 4.609}, "sites": [["Ca", "1a", 0, 0, 0], ["Ca", "2f", 0, 0.5, 0.5], ["Ca", "4k", 0.3301, 0.3383, 0.5], ["Co", "4j", 0.1176, 0.7247, 0], ["Sn", "1c", 0.5, 0.5, 0], ["Sn", "4j", 0.1116, 0.281, 0], ["Sn", "4j", 0.2119, 0.5213, 0], ["Sn", "4k", 0.0765, 0.8042, 0.5]], "relaxed_in": "r²SCAN", "starting_structure": "a guess, made by putting other elements into another crystal's structure, and relaxing or resizing it with learned potentials"}, "values": {"mean_charges_e": {"Ca": 1.36, "Co": -0.58, "Sn": -0.55}, "charges_of_unlike_sites_e": {"Ca1": 1.34, "Ca2": 1.39, "Ca3": 1.35, "Sn1": -0.95, "Sn2": -0.29, "Sn3": -1.0, "Sn4": -0.27}, "mean_basin_volumes_Å3": {"Ca": 14.8, "Co": 17.2, "Sn": 30.8}}, "ground_state": {"method": "r²SCAN", "program": "our DFT code", "energy_above_hull_meV_per_atom": 68, "magnetic_order": "antiferromagnetic"}, "notes_on_the_results": {"notes": ["The remaining notes are on the crystal's structure and ground state.", "Only some starts reach its moments, and DFT often gives such a metal moments that the real one lacks, so this one's may not be real."]}, "run_times": {"this_property": ["Our DFT code, r²SCAN single point with Bader charges (48 atoms, 96 k-points, spin-polarised): 3.5 min on 16 vCPUs (AMD EPYC)."]}}